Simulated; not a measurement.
{"formula": "Cr2SiO4", "space_group": "Fddd", "property": "phonon spectrum", "method": {"name": "harmonic phonons by finite displacements in r²SCAN+U", "program": "The DFT code for the forces and phonopy 4.13 for the interpolation, with our own scripts for the force constants and sums", "known_error": "In our tests of r²SCAN on magnetic insulators, mostly with a U, the highest optical frequency at Γ, without any longitudinal shift, was typically 1% from the measured one and at worst 35% (17 crystals), and the entropy, which lacks the spins' part, up to 22% too low (4)."}, "notes": ["The force constants are from frozen waves at 5 distinct wavevectors, on a superlattice that is at least 11 Å across.", "The LO–TO splitting is from Born charges and ε∞ found by perturbation theory with PBEsol+U, on the crystal as relaxed in PBEsol+U, with a U of 2.8 eV on Cr, so the longitudinal modes and the highest frequency are less sure than the rest.", "The optical frequencies at Γ are without the shift of the longitudinal modes.", "The sums over the modes are given whether or not the crystal survives to each temperature, and leave out anharmonicity, thermal expansion and the spins' part.", "An instability between the calculated wavevectors could be missed, as could a weak one to a uniform strain.", "The Debye temperature is that of a Debye spectrum with the same mean frequency, and can lie far from the usual one, which rests on the sound waves.", "The dispersion's lines are in the reciprocal axes of the conventional cell, and run from Γ up to the wave that doubles the primitive cell. A point with * is interpolated, which is least sure for the lowest branches, and can make a real mode imaginary. At ζ = 0 the longitudinal modes have their shift for that direction.", "Wavevectors q are in the reciprocal axes of the conventional cell. After ≡ comes the shortest equivalent one.", "The remaining notes are on the crystal's structure and ground state.", "In our tests on oxides, the gap in r²SCAN with a U missed measured ones by 0.5 eV on average, and was about as often too wide as too narrow.", "r²SCAN+U can choose the wrong magnetic order, or give one to a crystal that really has none."], "caution": "The crystal's structure or ground state is in some doubt; see the notes after the results.", "values": {"has_imaginary_modes": false, "highest_frequency_cm-1": 1014, "optical_frequencies_at_gamma_cm-1": [31, 116, 149, 154, 163, 163, 163, 185, 190, 204, 246, 262, 296, 307, 309, 340, 363, 364, 372, 372, 415, 432, 438, 445, 498, 510, 528, 533, 540, 544, 564, 873, 880, 904, 906, 910, 916, 935, 974], "highest_longitudinal_frequency_at_gamma_cm-1": 1004, "frequencies_at_zone_boundary_cm-1": {"q = (0, 1, 0)": [81, 81, 113, 113, 115, 115, 159, 159, 175, 175, 233, 233, 243, 243, 247, 247, 329, 329, 358, 358, 364, 364, 399, 399, 428, 428, 457, 457, 509, 509, 547, 547, 565, 565, 876, 876, 887, 887, 926, 926, 992, 992], "q = (0, 0, 1)": [87, 87, 136, 136, 149, 149, 160, 160, 181, 181, 222, 222, 254, 254, 272, 272, 272, 272, 342, 342, 353, 353, 389, 389, 403, 403, 488, 488, 507, 507, 557, 557, 577, 577, 894, 894, 923, 923, 943, 943, 954, 954], "q = (1/2, 1/2, 1/2)": [91, 107, 110, 134, 145, 151, 151, 162, 185, 198, 214, 224, 230, 254, 273, 285, 304, 306, 313, 339, 363, 370, 386, 394, 406, 410, 448, 459, 497, 534, 545, 563, 577, 591, 885, 887, 900, 902, 919, 946, 946, 1014], "q = (1, 0, 0) ≡ (0, 1, 1)": [98, 98, 150, 150, 171, 171, 180, 180, 204, 204, 232, 232, 262, 262, 267, 267, 298, 298, 340, 340, 346, 346, 384, 384, 403, 403, 478, 478, 499, 499, 522, 522, 598, 598, 889, 889, 892, 892, 956, 956, 961, 961]}, "dispersion_cm-1": {"(ζ, 0, 0)": {"ζ = 0": [0, 0, 0, 42, 116, 149, 154, 163, 163, 163, 185, 190, 204, 246, 262, 296, 309, 309, 340, 364, 372, 372, 415, 432, 438, 441, 445, 498, 510, 528, 533, 540, 564, 568, 873, 880, 904, 910, 916, 935, 974, 1004], "ζ = 1/2*": [82, 98, 122, 140, 144, 151, 160, 164, 170, 198, 218, 228, 232, 249, 264, 287, 294, 301, 341, 346, 350, 356, 396, 406, 408, 409, 449, 457, 493, 519, 553, 568, 574, 581, 888, 892, 894, 910, 914, 941, 959, 1008], "ζ = 1": [98, 98, 150, 150, 171, 171, 180, 180, 204, 204, 232, 232, 262, 262, 267, 267, 298, 298, 340, 340, 346, 346, 384, 384, 403, 403, 478, 478, 499, 499, 522, 522, 598, 598, 889, 889, 892, 892, 956, 956, 961, 961]}, "(0, ζ, 0)": {"ζ = 0": [0, 0, 0, 31, 116, 149, 154, 163, 163, 163, 190, 204, 246, 259, 262, 296, 307, 309, 340, 363, 364, 372, 373, 415, 432, 438, 445, 498, 510, 533, 540, 544, 558, 564, 873, 880, 904, 906, 910, 916, 974, 1000], "ζ = 1/2*": [45, 55, 74, 77, 124, 140, 156, 159, 164, 179, 195, 219, 242, 255, 256, 280, 316, 317, 347, 359, 363, 366, 391, 413, 430, 434, 448, 482, 502, 525, 538, 550, 557, 572, 872, 881, 890, 898, 921, 921, 980, 999], "ζ = 1": [81, 81, 113, 113, 115, 115, 159, 159, 175, 175, 233, 233, 243, 243, 247, 247, 329, 329, 358, 358, 364, 364, 399, 399, 428, 428, 457, 457, 509, 509, 547, 547, 565, 565, 876, 876, 887, 887, 926, 926, 992, 992]}, "(0, 0, ζ)": {"ζ = 0": [0, 0, 0, 31, 116, 149, 154, 163, 163, 163, 185, 190, 204, 246, 262, 297, 307, 309, 340, 363, 364, 372, 372, 415, 432, 445, 452, 510, 528, 533, 540, 544, 564, 568, 880, 904, 906, 910, 916, 935, 971, 974], "ζ = 1/2*": [44, 68, 116, 125, 140, 147, 154, 160, 174, 178, 181, 188, 227, 238, 262, 284, 286, 308, 338, 357, 370, 377, 383, 391, 412, 417, 470, 504, 518, 520, 547, 551, 565, 581, 884, 901, 912, 924, 926, 932, 965, 968], "ζ = 1": [87, 87, 136, 136, 149, 149, 160, 160, 181, 181, 222, 222, 254, 254, 272, 272, 272, 272, 342, 342, 353, 353, 389, 389, 403, 403, 488, 488, 507, 507, 557, 557, 577, 577, 894, 894, 923, 923, 943, 943, 954, 954]}}, "density_of_states": {"bin_width_cm-1": 100, "percent_of_modes": [4, 21, 16, 17, 11, 13, 0, 0, 7, 11, 1]}, "mean_frequency_cm-1": 431, "mean_frequency_by_element_cm-1": {"Cr": 227, "Si": 585, "O": 494}, "debye_temperature_of_the_mean_frequency_K": 826, "widest_gap_cm-1": 273, "branch_groups": [{"branches": 34, "range_cm-1": [0, 599], "kinetic_energy_percent": {"O": 54, "Cr": 35, "Si": 11}}, {"branches": 8, "range_cm-1": [872, 1014], "kinetic_energy_percent": {"O": 71, "Si": 28}}], "zero_point_energy_meV_per_atom": 80.1, "vibrational_free_energy_meV_per_atom": {"50 K": 80, "100 K": 79, "200 K": 71, "298 K": 57, "600 K": -19, "1000 K": -174}, "vibrational_entropy_J_per_K_mol_atoms": {"50 K": 0.8, "100 K": 3.7, "200 K": 10.7, "298 K": 16.9, "600 K": 31.0, "1000 K": 42.9}, "isochoric_heat_capacity_J_per_K_mol_atoms": {"50 K": 2.1, "100 K": 6.7, "200 K": 13.6, "298 K": 17.5, "600 K": 22.3, "1000 K": 23.9}, "isochoric_specific_heat_at_298_K_J_per_g_K": 0.624, "mean_on_site_force_constant_N_per_m": {"Cr": 205, "Si": 715, "O": 298}, "rms_displacement_along_one_axis_at_298_K_Å": {"Cr": 0.078, "Si": 0.062, "O": 0.083}, "rms_displacement_along_one_axis_at_0_K_Å": {"Cr": 0.043, "Si": 0.04, "O": 0.055}, "rms_displacement_by_axis_at_298_K_Å": {"Cr": {"a": 0.068, "b": 0.098, "c": 0.065}, "Si": {"a": 0.055, "b": 0.071, "c": 0.059}, "O": {"a": 0.075, "b": 0.097, "c": 0.075}}}, "structure": {"origin_choice": 2, "cell": {"a": 5.686, "b": 9.687, "c": 11.179}, "sites": [["Cr", "16f", 0.125, 0.4827, 0.125], ["Si", "8a", 0.125, 0.125, 0.125], ["O", "32h", 0.0434, 0.2706, 0.4509]], "relaxed_in": "r²SCAN+U (U = 1 eV on Cr)", "starting_structure": "a measured one from the Crystallography Open Database"}, "ground_state": {"method": "r²SCAN+U", "program": "dft", "energy_above_hull_meV_per_atom": 90, "magnetic_order": "antiferromagnetic"}, "notes_on_the_results": {"notes": ["The zone's boundary is listed only where a wave doubles the cell. The softest mode there has 50% of its kinetic energy on Cr, 37% on O and 13% on Si, and moves the atoms mostly along c.", "The forces are those of its calculated antiferromagnetic order at 0 K.", "The remaining notes are on the crystal's structure and ground state.", "The lowest calculated mixture of competing phases rests on the fitted energy of Cr, with which that metal's compounds are usually off by 0.1 eV for each of its atoms, and seldom by over 0.3. Alloys and other metal-rich compounds of Cr are left out in r²SCAN+U, and one of them might lower the mixture."]}, "run_times": {"this_property": ["r²SCAN+U single point (14 atoms, 128 k-points, spin-polarised): 34 s on 4 vCPUs (AMD EPYC).", "r²SCAN+U single point, 51 runs (spin-polarised): from 16 s (14 atoms, 128 k-points) to 43 s (28 atoms, 64 k-points) on 16 vCPUs (AMD EPYC), summing to 27 min.", "PBEsol+U single point, 5 runs (14 atoms, spin-polarised): from 9 s (32 k-points, light settings) to 26 s (240 k-points) on 4 vCPUs (AMD EPYC), summing to 67 s.", "PBEsol+U search for the lowest filling of the orbitals, 2 runs (14 atoms, 3×3×3 k-mesh, spin-polarised, light settings): 7 to 20 s each on 4 vCPUs (AMD EPYC).", "PBEsol+U relaxation (14 atoms, 63 k-points, spin-polarised, 5 steps): 22 s on 4 vCPUs (AMD EPYC).", "PBEsol+U single point with band energies (14 atoms, 240 k-points, bands at 71 k-points, spin-polarised): 18 s on 16 vCPUs (AMD EPYC).", "PBEsol+U single point with band energies (14 atoms, 240 k-points, bands at 4 k-points, spin-polarised): 25 s on 4 vCPUs (AMD EPYC).", "PBEsol+U DFPT permittivity and Born charges with their ground state (14 atoms, 5×5×5 k-mesh, 6×6×6 k-mesh for the field's response in a reduced basis, 800-point k-mesh for the sum of the electric susceptibility, spin-polarised): 3.0 min on 16 vCPUs (AMD EPYC).", "phonopy, phonon spectrum and thermal properties from given force constants (14 atoms): 6 s on 4 vCPUs (AMD EPYC).", "phonopy, phonon density of states from given force constants (14 atoms): 3 s on 4 vCPUs (AMD EPYC).", "phonopy, phonon dispersion from given force constants (14 atoms): 2 s on 4 vCPUs (AMD EPYC).", "Together these used 8.2 vCPU-hours."]}}